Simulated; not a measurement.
{"material": "amorphous Si₀.₇Zr₀.₃O₁.₄₅N₀.₃₆ on monolayer WSe₂", "family": "amorphous insulators on monolayer channels", "design": {"channel": "WSe2", "host": "Si", "guest": "Zr", "share": 0.3, "nitrogen": 0.2}, "what": "one periodic stack of amorphous Si₀.₇Zr₀.₃O₁.₄₅N₀.₃₆ and monolayer WSe₂, with two interfaces", "formula": "W12Zr14H8N18O71Se24Si33", "method": "A stack is periodic, with one perfect trigonal prismatic sheet of 12 formula units between the two faces of a film of the insulator. The film was melted and quenched alone by the learned potential PET-MAD, with every mass set to 25 u, and four hydrogens on each face, which extra anions balance (two H₂O in an oxide). Restraints kept it within 21 Å, the anions apart, and each hydrogen on an anion near its face. That potential, with D3's dispersion, laid the sheet on the film and set the stack's height. Then r²SCAN+rVV10 relaxed its atoms for up to about eight steps at Γ, and r²SCAN at one other k-point lined up the sheet and the film's middle by the potentials at their atoms. The insulator's edges are medians over 6 cells of the glass alone, which PET-MAD quenched and r²SCAN relaxed. They are from PBE0 with 1/ε∞ of exact exchange, in one snapshot of PET-MAD's zero-point and 300 K vibrations. The sheet is cut from the 2H crystal, as r²SCAN+rVV10 relaxes that. Its edges are the free sheet's in HSE06, each moved as spin–orbit coupling moves r²SCAN's. The code is our DFT code, but for the crystal, the spin–orbit shifts and the glass's ε∞, which are VASP's.", "check_against_measurements": {"summary": "This method failed its check, against 20 barriers for holes by photoemission on MoS₂ and WS₂ of one or more layers. A change of insulator was 1.31 eV off (root mean square), where 0.5 was allowed and predicting no change gives 1.28. The values were 1.0 eV off, and the worst, one each of TiO₂ and ZnO, 2.5 eV. Three changes of channel on silica were 0.95 eV off, against 0.57. Six conduction edges by internal photoemission were from 0.4 eV too low to 1.4 eV too high. These figures are from before hydrogen was tethered to the anions in the melt. The channel's gap, which the barrier for electrons subtracts, is unchecked, as are the density, the permittivity and the bonds.", "properties": {}}, "caveats": ["The barriers rest on the dipoles of the film's faces, which the potential and the assumed amount of hydrogen set, and the standard errors leave that out. The potential feels no long-range field, and nothing keeps a film unpolarised. So a stack's barriers are for the film's middle, between faces whose own can differ by 2 eV. An insulator that is grown on a sheet may meet it quite differently, and its screening of the sheet's gap isn't included.", "A stack has a gap if r²SCAN gives it over 0.3 eV at its one k-point. The others are averaged in, and the mean is unsound if they are the majority.", "By our own rule, a cell is partly crystallised if its cations' strongest Bragg peak is over half a perfect crystal's. Glassy ones have 0.15 to 0.4 of it, and some lie between.", "The hybrid's gaps of these glasses can miss those of real films by about 2 eV either way. Silica's is 9.9 eV against a measured 8.9 (Afanas'ev and Stesmans, 2000).", "The quick quench leaves defects in some films, such as molecules of water, or silicon with under four anions."], "against_photoemission": "This very pair wasn't compared. In the check's SiO₂ on multilayer WSe₂, the insulator's conduction edge over the channel's valence edge is 0.41 eV below one group's measured value. Nitrogen moves the valence edge, and this design may miss by another amount.", "this_stack": {"electron_barrier_ev": 0.998, "hole_barrier_ev": 3.727, "r2scan_gap_at_one_k_point_ev": 2.039}, "mean_of_all_stacks": {"electron_barrier_ev": 1.341, "hole_barrier_ev": 3.385, "percent_with_a_gap": 93.75}, "partly_crystallised": false, "strongest_bragg_peak_of_the_cations": 0.201, "closest_pair_across_without_hydrogen": {"atoms": "Se–O", "angstrom": 3.02}, "hydrogens_on_no_anion": 0, "oxygens_with_two_or_more_hydrogens": 0, "silicons_with_under_four_anions": 0, "quench_ps": 13.8, "structure_from_learned_potential": {"lattice_angstrom": [[11.424, 0.0, 0.0], [-5.712, 9.894, 0.0], [0.0, 0.0, 28.299]], "sites_fractional": [["W", 0.1601, 0.6762, 0.0466], ["Se", 0.827, 0.3428, 0.988], ["Se", 0.8268, 0.3424, 0.1054], ["W", 0.327, 0.0092, 0.0465], ["Se", 0.993, 0.6758, 0.988], ["Se", 0.9937, 0.6759, 0.1056], ["W", 0.1606, 0.176, 0.0464], ["Se", 0.8273, 0.8425, 0.9879], ["Se", 0.8268, 0.8428, 0.1056], ["W", 0.3265, 0.5094, 0.046], ["Se", 0.9939, 0.1758, 0.9878], ["Se", 0.994, 0.1761, 0.1054], ["W", 0.4935, 0.8438, 0.0458], ["Se", 0.1596, 0.5094, 0.9875], ["Se", 0.1603, 0.5092, 0.1051], ["W", 0.4933, 0.3424, 0.0466], ["Se", 0.1602, 0.0089, 0.9878], ["Se", 0.1607, 0.0098, 0.1055], ["W", 0.6602, 0.6766, 0.0466], ["Se", 0.3274, 0.3426, 0.9872], ["Se", 0.327, 0.3435, 0.1049], ["W", 0.8271, 0.0094, 0.0466], ["Se", 0.4941, 0.6764, 0.9874], ["Se", 0.4926, 0.6777, 0.104], ["W", 0.6601, 0.1758, 0.0465], ["Se", 0.3262, 0.8426, 0.9874], ["Se", 0.3272, 0.8428, 0.1053], ["W", 0.8267, 0.5093, 0.0468], ["Se", 0.4938, 0.1761, 0.9877], ["Se", 0.4936, 0.176, 0.1054], ["W", 0.9939, 0.8428, 0.0469], ["Se", 0.6599, 0.5098, 0.9885], ["Se", 0.6597, 0.5096, 0.1054], ["W", 0.9936, 0.3424, 0.0466], ["Se", 0.6613, 0.0099, 0.9874], ["Se", 0.6598, 0.0091, 0.1053], ["O", 0.2594, 0.5647, 0.2231], ["N", 0.0708, 0.1582, 0.4842], ["Si", 0.0948, 0.0292, 0.4591], ["O", 0.766, 0.6562, 0.6842], ["Si", 0.2732, 0.9574, 0.4007], ["O", 0.3657, 0.7163, 0.7363], ["O", 0.2065, 0.2666, 0.7413], ["O", 0.1164, 0.7729, 0.5661], ["O", 0.8135, 0.4467, 0.6941], ["Si", 0.5771, 0.0041, 0.7801], ["O", 0.145, 0.7247, 0.3013], ["O", 0.6413, 0.1673, 0.6713], ["O", 0.075, 0.9045, 0.4926], ["Si", 0.3656, 0.5107, 0.2302], ["Zr", 0.9579, 0.7008, 0.5048], ["O", 0.5001, 0.1212, 0.5664], ["Si", 0.9362, 0.1841, 0.4709], ["N", 0.4309, 0.4604, 0.8231], ["O", 0.3028, 0.3513, 0.2219], ["Si", 0.8847, 0.1356, 0.2964], ["Si", 0.5251, 0.1028, 0.3375], ["Zr", 0.6093, 0.3304, 0.4222], ["O", 0.4327, 0.3491, 0.6483], ["O", 0.0799, 0.2482, 0.379], ["O", 0.8703, 0.6807, 0.567], ["O", 0.624, 0.2402, 0.3656], ["N", 0.1237, 0.3924, 0.54], ["Zr", 0.4312, 0.2662, 0.5848], ["Zr", 0.271, 0.6582, 0.2843], ["Zr", 0.8577, 0.3062, 0.6586], ["Si", 0.0167, 0.6475, 0.7849], ["N", 0.3027, 0.2635, 0.5407], ["O", 0.8574, 0.101, 0.4243], ["N", 0.6807, 0.9928, 0.742], ["Zr", 0.7398, 0.712, 0.3342], ["O", 0.9181, 0.7216, 0.3273], ["Si", 0.1006, 0.1307, 0.7167], ["Zr", 0.6161, 0.959, 0.6621], ["N", 0.028, 0.9088, 0.6197], ["O", 0.1729, 0.03, 0.7095], ["O", 0.9918, 0.5588, 0.3718], ["O", 0.5662, 0.6967, 0.7801], ["O", 0.36, 0.9248, 0.4383], ["Si", 0.4214, 0.4825, 0.6517], ["O", 0.59, 0.7644, 0.6917], ["N", 0.4171, 0.9822, 0.7495], ["Si", 0.7039, 0.6439, 0.4484], ["O", 0.5131, 0.1346, 0.2819], ["Si", 0.2236, 0.7258, 0.5437], ["O", 0.2337, 0.632, 0.5852], ["N", 0.6324, 0.976, 0.5853], ["O", 0.308, 0.0896, 0.6309], ["O", 0.5814, 0.9973, 0.3427], ["O", 0.5899, 0.5219, 0.3285], ["O", 0.8342, 0.1088, 0.6674], ["Si", 0.1571, 0.0339, 0.6509], ["O", 0.893, 0.4429, 0.5181], ["O", 0.6257, 0.39, 0.5642], ["Zr", 0.3844, 0.3273, 0.776], ["O", 0.465, 0.868, 0.8113], ["O", 0.9796, 0.6566, 0.6454], ["Si", 0.5434, 0.6199, 0.8329], ["O", 0.739, 0.0462, 0.27], ["Si", 0.467, 0.1373, 0.7847], ["Zr", 0.2025, 0.2072, 0.2693], ["N", 0.3543, 0.1549, 0.8158], ["O", 0.8726, 0.2647, 0.7322], ["O", 0.9486, 0.4854, 0.7852], ["O", 0.7426, 0.522, 0.4422], ["Si", 0.4284, 0.4689, 0.3313], ["O", 0.954, 0.0725, 0.743], ["Si", 0.2019, 0.3068, 0.5109], ["N", 0.1281, 0.6335, 0.4969], ["N", 0.5134, 0.2536, 0.7395], ["O", 0.5083, 0.5913, 0.2019], ["O", 0.6508, 0.8097, 0.3094], ["O", 0.5453, 0.5788, 0.4622], ["Si", 0.0442, 0.463, 0.5036], ["Zr", 0.7493, 0.347, 0.765], ["Si", 0.6068, 0.9205, 0.2975], ["N", 0.0705, 0.1223, 0.6561], ["Zr", 0.0274, 0.3982, 0.3684], ["Zr", 0.7022, 0.2943, 0.5353], ["O", 0.9754, 0.6898, 0.735], ["O", 0.1908, 0.0366, 0.2577], ["Si", 0.3394, 0.8152, 0.7717], ["Si", 0.0435, 0.7041, 0.3458], ["N", 0.4548, 0.8368, 0.269], ["O", 0.783, 0.8695, 0.6399], ["Si", 0.787, 0.0931, 0.5667], ["O", 0.1838, 0.5124, 0.3326], ["O", 0.9046, 0.0587, 0.5793], ["O", 0.0172, 0.1796, 0.2643], ["N", 0.3686, 0.8785, 0.5385], ["Si", 0.7855, 0.5832, 0.8404], ["O", 0.2495, 0.064, 0.4379], ["O", 0.4002, 0.5507, 0.2878], ["Si", 0.4139, 0.4617, 0.4343], ["O", 0.0079, 0.992, 0.4103], ["Si", 0.1707, 0.471, 0.5957], ["N", 0.7944, 0.5014, 0.8894], ["Si", 0.4759, 0.9662, 0.584], ["O", 0.2908, 0.4621, 0.6233], ["Si", 0.6825, 0.7177, 0.6591], ["Si", 0.8381, 0.1072, 0.7273], ["O", 0.8893, 0.0304, 0.3366], ["Si", 0.9632, 0.0937, 0.3864], ["N", 0.6228, 0.1577, 0.8034], ["O", 0.6963, 0.6538, 0.8495], ["Si", 0.9973, 0.755, 0.602], ["Si", 0.4796, 0.6705, 0.7336], ["O", 0.3318, 0.3104, 0.3204], ["O", 0.0418, 0.4147, 0.6319], ["N", 0.4351, 0.9339, 0.6432], ["Zr", 0.446, 0.1027, 0.6849], ["O", 0.3968, 0.5141, 0.3824], ["O", 0.9449, 0.6888, 0.8265], ["O", 0.817, 0.1429, 0.511], ["N", 0.5769, 0.2032, 0.4771], ["O", 0.4217, 0.5207, 0.7087], ["O", 0.8134, 0.7402, 0.4856], ["O", 0.3693, 0.04, 0.3568], ["O", 0.5615, 0.6049, 0.6273], ["O", 0.8953, 0.2685, 0.3221], ["O", 0.9981, 0.3511, 0.4575], ["O", 0.7124, 0.4778, 0.7961], ["O", 0.446, 0.3413, 0.4222], ["O", 0.7275, 0.729, 0.4005], ["O", 0.5058, 0.7029, 0.8712], ["Si", 0.9366, 0.9944, 0.6249], ["O", 0.184, 0.7394, 0.7884], ["Zr", 0.3897, 0.0406, 0.4936], ["O", 0.283, 0.4126, 0.467], ["O", 0.1337, 0.8293, 0.3839], ["O", 0.8007, 0.236, 0.5888], ["Si", 0.8812, 0.6123, 0.6908], ["H", 0.4321, 0.9052, 0.2545], ["H", 0.5983, 0.1916, 0.2667], ["H", 0.549, 0.6881, 0.204], ["H", 0.2026, 0.9617, 0.2661], ["H", 0.3265, 0.1304, 0.8498], ["H", 0.8747, 0.4877, 0.892], ["H", 0.7105, 0.4191, 0.9014], ["H", 0.4859, 0.7681, 0.857]]}, "structure_after_r2scan": {"lattice_angstrom": [[11.424, 0.0, 0.0], [-5.712, 9.894, 0.0], [0.0, 0.0, 28.299]], "sites_fractional": [["W", 0.1061, 0.6455, 0.0319], ["Se", 0.7729, 0.3117, 0.9729], ["Se", 0.7723, 0.3123, 0.0908], ["W", 0.2725, 0.9788, 0.0318], ["Se", 0.9395, 0.6459, 0.9729], ["Se", 0.9391, 0.6455, 0.0907], ["W", 0.1064, 0.1458, 0.032], ["Se", 0.7725, 0.8123, 0.9727], ["Se", 0.7723, 0.8121, 0.0909], ["W", 0.272, 0.4784, 0.0324], ["Se", 0.9396, 0.1457, 0.973], ["Se", 0.9394, 0.1456, 0.091], ["W", 0.4392, 0.8124, 0.0317], ["Se", 0.1062, 0.4788, 0.973], ["Se", 0.1055, 0.4789, 0.0913], ["W", 0.4394, 0.3125, 0.0318], ["Se", 0.106, 0.9793, 0.9728], ["Se", 0.1062, 0.9789, 0.0909], ["W", 0.6057, 0.6456, 0.0318], ["Se", 0.2727, 0.3127, 0.9729], ["Se", 0.273, 0.3121, 0.0912], ["W", 0.7726, 0.9788, 0.0319], ["Se", 0.4374, 0.6438, 0.9733], ["Se", 0.4392, 0.6466, 0.0907], ["W", 0.606, 0.1452, 0.0317], ["Se", 0.2725, 0.8121, 0.9727], ["Se", 0.2728, 0.8124, 0.0908], ["W", 0.7723, 0.4788, 0.0317], ["Se", 0.4394, 0.1458, 0.9728], ["Se", 0.4394, 0.1456, 0.0907], ["W", 0.9392, 0.8126, 0.0319], ["Se", 0.6055, 0.479, 0.9725], ["Se", 0.6061, 0.479, 0.0908], ["W", 0.9396, 0.3124, 0.032], ["Se", 0.6062, 0.9786, 0.9726], ["Se", 0.6059, 0.9787, 0.0908], ["O", 0.2535, 0.5505, 0.2215], ["N", 0.0777, 0.1637, 0.4908], ["Si", 0.0935, 0.0299, 0.4663], ["O", 0.7924, 0.6856, 0.6925], ["Si", 0.2721, 0.9502, 0.4107], ["O", 0.3943, 0.7416, 0.743], ["O", 0.2349, 0.2958, 0.7466], ["O", 0.139, 0.7873, 0.5757], ["O", 0.841, 0.4722, 0.7029], ["Si", 0.6061, 0.0325, 0.7877], ["O", 0.1623, 0.7278, 0.3059], ["O", 0.6634, 0.1967, 0.6763], ["O", 0.06, 0.9014, 0.4994], ["Si", 0.3599, 0.4958, 0.2269], ["Zr", 0.98, 0.7007, 0.514], ["O", 0.5183, 0.1395, 0.5718], ["Si", 0.9478, 0.196, 0.4774], ["N", 0.4596, 0.4903, 0.8288], ["O", 0.2939, 0.3352, 0.2207], ["Si", 0.8817, 0.1281, 0.3018], ["Si", 0.5162, 0.0714, 0.3398], ["Zr", 0.5776, 0.2875, 0.4148], ["O", 0.4687, 0.3739, 0.6534], ["O", 0.0861, 0.2476, 0.3841], ["O", 0.8924, 0.707, 0.5739], ["O", 0.6303, 0.2134, 0.3611], ["N", 0.1451, 0.4044, 0.5464], ["Zr", 0.4521, 0.2855, 0.5887], ["Zr", 0.274, 0.6485, 0.282], ["Zr", 0.8783, 0.3332, 0.6656], ["Si", 0.052, 0.6798, 0.7906], ["N", 0.3176, 0.2643, 0.5426], ["O", 0.8655, 0.1126, 0.4312], ["N", 0.7068, 0.0192, 0.7488], ["Zr", 0.7444, 0.6939, 0.3357], ["O", 0.9276, 0.7118, 0.3296], ["Si", 0.1268, 0.1597, 0.7225], ["Zr", 0.6376, 0.9869, 0.6709], ["N", 0.0543, 0.9355, 0.6251], ["O", 0.2002, 0.0596, 0.7161], ["O", 0.0124, 0.5612, 0.3762], ["O", 0.5974, 0.7227, 0.7846], ["O", 0.3529, 0.9161, 0.4501], ["Si", 0.4518, 0.5047, 0.6572], ["O", 0.6152, 0.7903, 0.6973], ["N", 0.4473, 0.0103, 0.7564], ["Si", 0.7034, 0.603, 0.4417], ["O", 0.4791, 0.0839, 0.2848], ["Si", 0.2457, 0.7394, 0.5538], ["O", 0.2589, 0.6445, 0.5937], ["N", 0.654, 0.0004, 0.5941], ["O", 0.333, 0.1156, 0.6374], ["O", 0.5587, 0.9562, 0.3454], ["O", 0.5865, 0.5076, 0.3286], ["O", 0.8579, 0.1385, 0.6749], ["Si", 0.182, 0.0592, 0.6573], ["O", 0.9104, 0.4581, 0.5223], ["O", 0.6409, 0.4043, 0.5633], ["Zr", 0.4084, 0.3501, 0.7835], ["O", 0.494, 0.8942, 0.818], ["O", 0.9969, 0.6781, 0.6525], ["Si", 0.5759, 0.6501, 0.8378], ["O", 0.7352, 0.0368, 0.2765], ["Si", 0.4943, 0.1635, 0.7928], ["Zr", 0.1965, 0.1937, 0.269], ["N", 0.3808, 0.1825, 0.8237], ["O", 0.8911, 0.2915, 0.7405], ["O", 0.9855, 0.5178, 0.792], ["O", 0.7134, 0.4768, 0.4186], ["Si", 0.4256, 0.4589, 0.3296], ["O", 0.9817, 0.1044, 0.7494], ["Si", 0.2153, 0.3122, 0.5155], ["N", 0.1482, 0.6454, 0.5073], ["N", 0.5385, 0.2806, 0.7484], ["O", 0.4962, 0.5712, 0.1954], ["O", 0.6602, 0.7959, 0.312], ["O", 0.5496, 0.5511, 0.459], ["Si", 0.0631, 0.4738, 0.5107], ["Zr", 0.785, 0.3822, 0.7789], ["Si", 0.6065, 0.8989, 0.2994], ["N", 0.0954, 0.1478, 0.6622], ["Zr", 0.0383, 0.3969, 0.3692], ["Zr", 0.7152, 0.3048, 0.5358], ["O", 0.0134, 0.7223, 0.7404], ["O", 0.1836, 0.021, 0.2595], ["Si", 0.3709, 0.8437, 0.7779], ["Si", 0.057, 0.7035, 0.3494], ["N", 0.4648, 0.8152, 0.2659], ["O", 0.81, 0.8962, 0.646], ["Si", 0.807, 0.1181, 0.5747], ["O", 0.186, 0.498, 0.3284], ["O", 0.9273, 0.0864, 0.5861], ["O", 0.0108, 0.165, 0.2687], ["N", 0.3879, 0.8939, 0.5482], ["Si", 0.8114, 0.6123, 0.8325], ["O", 0.2463, 0.0564, 0.4467], ["O", 0.4027, 0.5395, 0.2845], ["Si", 0.4093, 0.4436, 0.4326], ["O", 0.0076, 0.9934, 0.4173], ["Si", 0.1936, 0.4821, 0.6026], ["N", 0.7864, 0.4625, 0.8601], ["Si", 0.4963, 0.987, 0.5925], ["O", 0.318, 0.4728, 0.6277], ["Si", 0.7098, 0.7449, 0.6655], ["Si", 0.8634, 0.1366, 0.7345], ["O", 0.8855, 0.0292, 0.3443], ["Si", 0.965, 0.0955, 0.3928], ["N", 0.6486, 0.1834, 0.8117], ["O", 0.7264, 0.6755, 0.8539], ["Si", 0.0188, 0.778, 0.6093], ["Si", 0.5071, 0.6947, 0.739], ["O", 0.3269, 0.2999, 0.3192], ["O", 0.0657, 0.4287, 0.6389], ["N", 0.4574, 0.9607, 0.6518], ["Zr", 0.4726, 0.1365, 0.6928], ["O", 0.3943, 0.5031, 0.3814], ["O", 0.975, 0.7178, 0.8318], ["O", 0.8298, 0.1598, 0.5178], ["N", 0.5794, 0.2028, 0.4797], ["O", 0.4484, 0.5454, 0.7135], ["O", 0.8131, 0.6568, 0.4826], ["O", 0.3793, 0.04, 0.3698], ["O", 0.5898, 0.6308, 0.6333], ["O", 0.8991, 0.2657, 0.3256], ["O", 0.015, 0.3622, 0.4649], ["O", 0.7581, 0.5466, 0.7803], ["O", 0.4198, 0.3113, 0.4189], ["O", 0.7399, 0.7195, 0.4026], ["O", 0.5524, 0.7425, 0.8759], ["Si", 0.9622, 0.0207, 0.6306], ["O", 0.2171, 0.7696, 0.7959], ["Zr", 0.3979, 0.0482, 0.5022], ["O", 0.2892, 0.4118, 0.4693], ["O", 0.1373, 0.8271, 0.3891], ["O", 0.8199, 0.2623, 0.5942], ["Si", 0.9043, 0.6367, 0.7], ["H", 0.4416, 0.8845, 0.2524], ["H", 0.5527, 0.1514, 0.2663], ["H", 0.5369, 0.668, 0.1934], ["H", 0.2172, 0.9614, 0.2675], ["H", 0.3478, 0.1482, 0.8566], ["H", 0.8642, 0.472, 0.8804], ["H", 0.7016, 0.4135, 0.8803], ["H", 0.5207, 0.7999, 0.8627]]}, "definitions": "The barrier for holes is the channel's valence edge less the insulator's, and that for electrons is the insulator's conduction edge less the channel's. By our own rule, the glass's valence edge passes over one filled level for every 20 anions, which in oxides usually puts it 0.2 to 0.7 eV under the highest, and with nitrogen can put it further. Its conduction edge passes over up to as many empty levels that are spread over fewer than ten atoms.", "run_times": ["r²SCAN and HSE06 on the channel in our DFT code, 2 runs (3 to 12 atoms): 24 to 45 s each on 16 vCPUs (AMD EPYC, Intel Xeon).", "melt, quench and vibrations of the glass with PET-MAD, 6 runs (113 atoms): 938 to 1,040 s each on 4 vCPUs (Intel Xeon).", "r²SCAN relaxation of the glass in our DFT code, 6 runs (113 atoms): 189 to 367 s each on 16 vCPUs (AMD EPYC).", "levels of the glass in our DFT code, once with HSE06 and twice with dielectric-dependent PBE0, 6 runs (113 atoms): 261 to 456 s each on 16 vCPUs (AMD EPYC, Intel Xeon).", "melt and quench of the film with PET-MAD, 16 runs (144 atoms): 1,112 to 2,999 s each on 4 vCPUs (AMD EPYC, Intel Xeon).", "relaxation of the sheet on the film with PET-MAD and D3, 16 runs (180 atoms): 383 to 967 s each on 4 vCPUs (AMD EPYC, Intel Xeon).", "r²SCAN+rVV10 relaxation of the stack in our DFT code, 16 runs (180 atoms): 77 to 222 s each on 16 vCPUs (AMD EPYC, Intel Xeon)."]}